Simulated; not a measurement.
{"formula": "Tl2CeU3O12", "space_group": "R-3m", "property": "orbital make-up of the electronic states", "method": {"name": "r²SCAN, with Löwdin's projections of the states", "program": "our DFT code", "known_error": "In our tests on 61 crystals, our DFT code and VASP agreed within 0.05 eV on a centre and 1 point on a share nine times in ten, but another choice of orbitals often changes a share by 10 to 60% of itself, and typically moves a centre by 0.1 eV, or by 0.3 for an early metal's d and 0.7 for a metal's p."}, "notes": ["Our DFT code projects the states on free atoms' orbitals, made orthogonal by Löwdin's method, and our own script averages over energy, so counts and shares are approximate.", "A shell's centre is the mean energy of the middle 80% of its filled states, over all its element's atoms, and its marks are the means around their 10% and 90% points. Its count includes its share of the bonds, so a formally empty shell has one too.", "What a shell has below the lowest energy that is counted, as in the 2s bands of N, O and F, is left out, so its count can be short.", "Energies are from the valence-band top, and states are counted down to −12 eV, or −17 for Tl 6s. A shell may have gaps between its marks, so its centre is a mean and needn't be a level. Weight in a distant band can pull a mark far out, and the centre too.", "In reality the 5f states of U are much changed by spin–orbit coupling and by correlation, which are left out, so their figures are only a rough guide.", "The shares of the highest filled and the lowest empty state are means over any states that are degenerate with them. Those within 0.3 eV can differ, since a flatter band nearby can outweigh that state.", "The rest of the states lies in shells that aren't named, such as most elements' outer s, or in no orbital, as between the atoms. Most metals' empty p shells aren't projected on, so their neighbours' counts and shares take in part of that weight.", "The d shells of Ce and U are wide enough to take in part of the neighbours' states, so their weight in the filled states can be too high.", "These states are calculated without spin–orbit coupling, which would split Ce 4f and Tl 6p.", "The remaining notes are on the crystal's structure and ground state.", "Where empty 5f levels set the gap, that in r²SCAN can be far narrower than a hybrid functional's, and we haven't tested it against measurement.", "With spin–orbit coupling a gap in r²SCAN is usually too narrow, so it needn't be nearer the real one than the gap without."], "structure": {"cell": {"a": 8.041, "c": 19.401}, "sites": [["Tl", "6c", 0, 0, 0.3173], ["Ce", "3a", 0, 0, 0], ["U", "9d", 0.5, 0, 0.5], ["O", "18h", 0.1188, 0.8812, 0.1894], ["O", "18h", 0.1325, 0.8675, 0.9337]], "relaxed_in": "r²SCAN", "starting_structure": "a calculated one from the Alexandria database"}, "values": {"filled_shells": {"Tl 6s": {"electrons_per_atom": 1.9, "centre_eV": -2.89, "lower_mark_eV": -4.5, "upper_mark_eV": -1.2}, "Tl 6p": {"electrons_per_atom": 0.4, "centre_eV": -2.12, "lower_mark_eV": -3.6, "upper_mark_eV": -0.5}, "Ce 5d": {"electrons_per_atom": 1.3, "centre_eV": -2.71, "lower_mark_eV": -3.9, "upper_mark_eV": -1.0}, "Ce 4f": {"electrons_per_atom": 0.9, "centre_eV": -1.26, "lower_mark_eV": -2.6, "upper_mark_eV": -0.2}, "U 6d": {"electrons_per_atom": 1.6, "centre_eV": -3.07, "lower_mark_eV": -4.3, "upper_mark_eV": -1.7}, "U 5f": {"electrons_per_atom": 2.4, "centre_eV": -1.74, "lower_mark_eV": -2.8, "upper_mark_eV": -0.5}, "O 2p": {"electrons_per_atom": 4.5, "centre_eV": -1.87, "lower_mark_eV": -3.5, "upper_mark_eV": -0.3}}, "shares_within_0.3_eV_of_the_valence_band_top_percent": {"O 2p": 80, "U 5f": 8, "Ce 4f": 3, "Tl 6s": 1, "the rest": 7}, "shares_within_0.3_eV_of_the_conduction_band_bottom_percent": {"Ce 4f": 70, "U 5f": 28, "O 2p": 1}, "shares_of_the_highest_filled_state_percent": {"O 2p": 74, "U 5f": 12, "Ce 4f": 5, "the rest": 9}, "shares_of_the_lowest_empty_state_percent": {"Ce 4f": 95, "U 5f": 5}}, "ground_state": {"method": "r²SCAN", "program": "our DFT code", "energy_above_hull_meV_per_atom": 72, "magnetic_order": "none"}, "run_times": {"this_property": ["Our DFT code, r²SCAN single point with density of states (18 atoms, 4×4×4 k-mesh, 9×9×9 k-mesh for the density of states): 69 s on 16 vCPUs (Intel Xeon)."]}}